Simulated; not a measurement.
{"title": "A matched pair for the selective deposition of Mo: MoCl₅, with SiMe₃(NMe₂) as the inhibitor, on Mo(110) and on hydroxylated cristobalite", "precursor": "MoCl₅ [molybdenum pentachloride]", "inhibitor": "SiMe₃(NMe₂) [(dimethylamino)trimethylsilane]", "co-reactant": "H₂ [hydrogen]", "series": ["Selective deposition: MoCl₅ [molybdenum pentachloride], after SiMe₃(NMe₂) [(dimethylamino)trimethylsilane], on two surfaces. The first is bare Mo(110), and the second is each member in turn"], "method": "Plane-wave PAW DFT, on periodic slabs. Learned potentials quenched any glass and proposed the poses and paths, and r²SCAN+rVV10 refined the lowest, so it gives the structures, bond lengths and charges. The other functionals' energies are single points on those structures, with hybrids only where the slab has a gap. A lower pose or path may exist, and only a few sorts of first reaction were searched. On a layer those were up to three sorts at what is left of the surface, and one attack on the inhibitor.", "known_errors": "Such calculations failed our test of whether they predict a measured selectivity. A kinetic rule, which we fixed beforehand, turned their energies into a call of growth on one surface, on the other, or with no selectivity. It was right for 22 of 50 published cases (44%), where always saying “no selectivity” is right for 25. Of the 25 selective cases it got 6 and had 3 backwards, and it called 9 of the other 25 selective. Where all the functionals agreed it was right for 19 of 38. On 24 further cases it got 11, as does that same guess. This tests the slabs, the energies and that rule together, and says nothing of any one energy's accuracy. The simpler comparisons of rates that are given here weren't tested themselves, and neither they nor the methods' agreement should be read as a forecast of whether or where a film grows. Each surface is one small, ideal patch, which is taken to stay as it is. A rate is that of the most reactive site that was found, however scarce, so a face with few such sites can seem as reactive as one with many. Steps, grain boundaries, dirt, later reactions, the precursor's decomposition in the gas and the growth of nuclei are left out, so a ratio of first steps' rates isn't a film's selectivity. This method's transition states missed our check against measurements: r²SCAN+rVV10 put 18 of 19, mostly of small molecules on silicon and metals, lower against the gas than experiments do, and was off by 0.38 eV on average (76% of their mean size, or 3.7 decades in a rate at 250 °C), and rev-vdW-DF2 by 0.30 eV (59%). A second check judged r²SCAN+rVV10's mean errors by pass marks that we fixed beforehand. Its measurements are mostly of small molecules, and its desorptions mostly of weakly bound ones, near 200 K. The 55 free-energy barriers to desorption from metals were 22% off, mostly too high, which passes, but is no better than guessing one value for all (rev-vdW-DF2 was 30% off, mostly too low, and misses). Without Au and Ag r²SCAN+rVV10's error is 32%, which would miss. The 31 on bare oxides and graphite were 18% off, which passes (rev-vdW-DF2 was 29% off, and misses). The 20 prefactors of desorption were 1.5 decades off, mostly too high, which only just passes, but is no better than guessing one value for all. The 16 free-energy barriers to a first reaction on metals were 26% off, mostly too low, which misses (rev-vdW-DF2 was 26% off, mostly too low, and misses). The 14 free-energy barriers to a layer's decomposition on metals were 51% off, mostly too high, which misses, and is no better than guessing one value for all (rev-vdW-DF2 was 50% off, and misses). The worst was four times too high, in a perfect layer that left its fragments no free site, and 3 more layers gave no value. The 10 chances that a precursor reacts at a collision were 4.2 decades off, too high in 8, which misses, and is no better than guessing one value for all (rev-vdW-DF2 was 4.0 decades off, too high in 8, and misses). About half of those references are our estimates from the dose that saturates a face, whereas the calculation is for its best site. The 12 chances that H₂ or CH₄ reacts at a collision with a metal were 1.6 decades off, too high in 12, which passes (rev-vdW-DF2 was 1.0 decades off, too high in 10, and passes). The 43 full layers' densities were 27% off, which misses. On metals the outcome was right for 42 of 43 molecules that react on heating, and 18 of 27 that leave whole, which misses. Another 5 of its slowest cases hadn't ended. No rate was checked for a precursor of Mo, Ru or Hf, on a native oxide, or for any precursor on a layer.", "definitions": "Energies are electronic ones, in eV, with no zero-point term. A binding energy, a top and a reaction energy count from the surface and the molecule apart, and are negative where they lie lower. A reaction's top is its highest saddle, or what stands in for one, and its products may lie higher still. Its barrier is that top above the whole molecule's bound state, as it's given. No barrier was searched between that state and the gas or a path's start, so the desorption barrier is taken as the binding's size. A reaction's values are those of the site where its path was followed, and its product may lie lower at another. A table of the fastest reaction's rates takes each method's own fastest at each temperature. Where an earlier saddle is given, though, it does lie between the gas and the bound state, and the top is the highest after it. But on a layer each reaction's way in from the gas was followed too, and gives the top where it's the harder step. A layer's loss counts from the intact layer, with any co-reactant apart. It's that of one of the better-held molecules, so a weaker one may go sooner, and the last ones later. A method that has no value for it is given r²SCAN+rVV10's in the fates. Those and the uptakes are a freshly dosed layer's, before any co-reactant. A star marks what is bound to the surface, and ·H a molecule or ligand that has taken up a hydrogen.", "rates": {"about": "Rates are by transition-state theory, from each named method's energies on r²SCAN+rVV10's structures, with a value for each temperature. The spread is the range of the methods' logarithms. rev-vdW-DF2 and optB88-vdW are close kin, so their agreement shows little. Gases are ideal, with their translation, rigid rotation, symmetry number and spin. Calculated vibrations are r²SCAN+rVV10's harmonic ones, of the whole molecule and of the surface's light atoms that it engages. A small imaginary one counts as real, and any under 50 cm⁻¹ is raised to that. Vibrations from the clean face are r²SCAN+rVV10's harmonic ones for the same sort of state without the inhibitor, so they leave out any entropy that crowding takes. Estimated vibrations come from a rule of ours, which turns a gas's rigid motions into soft vibrations and is fitted to calculated ones, so their prefactors are only typical ones. On 919 calculated states, most of them outside that fit, it misses the free energy's thermal part by 12% on average (about 13-fold in a rate at 280 °C), and by far more with bulky ligands, so it's shifted to match a like calculated state where there is one. Every site is taken to cover 0.2 nm², to match the calculated one, to ignore its neighbours and to trap each molecule that strikes it while it's empty. Desorption follows from that by detailed balance. Where an earlier saddle lies between the gas and the bound molecule, desorption has to cross that too. “At once” marks a constant over kT/h, about 10¹³ s⁻¹, where this theory fails and no spread is given. A reaction's rate is how fast an unreacted site is converted for good, if that were its only reaction. A product can fall back until its by-product leaves, or until a further step uses it up, which is assumed to take a second. Only the time that a site spends unreacted is counted, so a rate can exceed that step's. A reaction with no barrier, whose product lies below the bound molecule, is taken straight from the gas, with no wait as that molecule, so its rate is an upper limit. A layer's group that leaves as a molecule counts as lost only once it's in the gas. An H atom that splits off an arriving molecule on a metal is assumed not to return. The rate includes the wait for a molecule, so it can't exceed the collisions, and methods that all reach that limit may still differ on the barrier. Tunnelling, other conformers and a weakly bound molecule's free gliding are left out, so the spread isn't the whole error. These are single steps on an ideal face, and not rates of growth.", "celsius": [250, 400, 550], "pressures_Pa": {"precursor": 10, "inhibitor": 100, "co-reactant": 100}}, "surfaces": {"Mo(110)": {"is": "bare Mo(110)", "work_function_eV": {"r²SCAN+rVV10": 4.74}}, "hydroxylated cristobalite": {"is": "α-cristobalite SiO₂(101) with 4.9 single silanols per nm²", "slab's_band_edges_from_the_vacuum_eV": {"r²SCAN+rVV10": {"highest_filled": -8.31, "lowest_empty": -1.59}, "HSE06-D3(BJ)": {"highest_filled": -9.17, "lowest_empty": -1.4}}}}, "precursor_on_the_clean_surfaces": {"Mo(110)": {"cell": "1.12 nm², 64 atoms before the gas, 3×3 k-points and 510 eV", "doubts": ["Some of these results are doubtful; see the notes after them."], "whole_molecule": {"held_by": "4 bonds between its Mo and the face's Mo and 8 bonds between its Cl and the face's Mo", "shortest_distances_Å": {"its Mo to the face's Mo": 2.58, "its Cl to the face's Mo": 2.41}, "its_most_stretched_bond": "Mo–Cl, by 16%", "bader_charge_of_the_bound_molecule_e": -1.8, "binding_energy_eV": {"r²SCAN+rVV10": -6.78, "rev-vdW-DF2": -6.31, "optB88-vdW": -6.23, "spread": "0.55 eV (8%)"}, "vibrations": "calculated", "desorption": {"log10_prefactor_per_second_at_400_C": 17.4, "log10_rate_constant_per_second": {"r²SCAN+rVV10": [-46.6, -32.3, -23.3], "rev-vdW-DF2": [-42.0, -28.8, -20.4], "optB88-vdW": [-41.3, -28.2, -19.9], "spread": [5.3, 4.1, 3.4]}}}, "fastest_reaction_by_r²SCAN+rVV10_at_400_C": {"equation": "MoCl₅ → MoCl₄* + Cl*", "doubts": ["Some of these results are doubtful; see the notes after them."], "sort": "scission of its Mo–Cl bond", "bader_charge_of_the_gas's_atoms_at_its_end_e": -2.19, "reaction_energy_eV": {"r²SCAN+rVV10": -7.56, "rev-vdW-DF2": -6.98, "optB88-vdW": -6.85, "spread": "0.71 eV (9%)"}, "vibrations": "calculated", "notes_on_the_results": {"doubts": ["No barrier was found on the path to its product, so its rate is an upper limit."]}}, "notes_on_the_results": {"doubts": ["The search for poses also met a reacted state (MoCl₅ → MoCl₃* + Cl* + Cl*) at about -7.7 eV in r²SCAN+rVV10, below the bound molecule and every product on the surface that is given. No path to it is given, so the molecule may be held more firmly than these values and rates suggest."]}}, "hydroxylated cristobalite": {"cell": "1.63 nm², 112 atoms before the gas, 1×1 k-points and 540 eV", "doubts": ["Some of these results are doubtful; see the notes after them."], "whole_molecule": {"held_by": "1 bond between its Mo and the face's O and 4 hydrogen bonds between its Cl and the face's H", "shortest_distances_Å": {"its Mo to the face's O": 1.86, "its Cl to the face's H": 1.83}, "its_most_stretched_bond": "Mo–Cl, by 13%", "bader_charge_of_the_bound_molecule_e": -0.26, "binding_energy_eV": {"r²SCAN+rVV10": -1.05, "rev-vdW-DF2": -0.86, "optB88-vdW": -1.07, "HSE06-D3(BJ)": -1.16, "spread": "0.30 eV (29%)"}, "vibrations": "calculated and estimated", "desorption": {"log10_prefactor_per_second_at_400_C": 12.7, "log10_rate_constant_per_second": {"r²SCAN+rVV10": [6.9, 8.2, 9.0], "rev-vdW-DF2": [7.0, 8.2, 9.1], "optB88-vdW": [7.0, 8.3, 9.1], "HSE06-D3(BJ)": [6.3, 7.7, 8.6], "spread": [0.7, 0.6, 0.5]}}}, "fastest_reaction_by_r²SCAN+rVV10_at_400_C": {"equation": "O–H* + MoCl₅ → O–MoCl₄* + HCl", "doubts": ["Some of these results are doubtful; see the notes after them."], "sort": "exchange of its Cl with the face's O–H", "lengths_at_its_top_Å": {"O–H, parting": 1.3, "H–Cl, forming": 1.49, "Mo–O, forming": 1.85}, "earlier_saddle_on_the_way_to_the_bound_molecule_eV": {"r²SCAN+rVV10": -0.44, "rev-vdW-DF2": -0.26, "optB88-vdW": -0.48, "HSE06-D3(BJ)": -0.49, "spread": "0.23 eV (52%)"}, "reaction_energy_with_the_by_product_in_the_gas_eV": {"r²SCAN+rVV10": -0.53, "rev-vdW-DF2": -0.44, "optB88-vdW": -0.62, "HSE06-D3(BJ)": -0.75, "spread": "0.31 eV (58%)"}, "desorption_barrier_of_the_by_product_eV": {"r²SCAN+rVV10": 0.48, "rev-vdW-DF2": 0.4, "optB88-vdW": 0.45, "HSE06-D3(BJ)": 0.35, "spread": "0.13 eV (27%)"}, "vibrations": "calculated", "log10_prefactor_per_second_at_400_C": 12.7, "notes_on_the_results": {"doubts": ["Its path starts from a form in which a proton has moved. The one way there that DFT traced has a saddle above the rest of its path, at about -0.44 eV in r²SCAN+rVV10. The bound molecule lies behind that too, so it counts in the rate from the gas, but not in the barrier from there. Another way might be lower."]}}, "notes_on_the_results": {"doubts": ["One of the face's protons moved to, or well towards, another atom under the bound molecule. The binding includes that, and no barrier to it was searched for."]}}}, "inhibitor_on_the_clean_surfaces": {"Mo(110)": {"cell": "1.12 nm², 64 atoms before the gas, 3×3 k-points and 510 eV", "whole_molecule": {"held_by": "1 bond between its N and the face's Mo", "shortest_distances_Å": {"its N to the face's Mo": 2.45}, "its_most_stretched_bond": "Si–N, by 5%", "bader_charge_of_the_bound_molecule_e": -0.12, "binding_energy_eV": {"r²SCAN+rVV10": -1.33, "rev-vdW-DF2": -1.1, "optB88-vdW": -1.15, "spread": "0.23 eV (17%)"}, "vibrations": "calculated", "desorption": {"log10_prefactor_per_second_at_400_C": 18.3, "log10_rate_constant_per_second": {"r²SCAN+rVV10": [6.1, 8.9, 10.6], "rev-vdW-DF2": [8.4, 10.6, 12.0], "optB88-vdW": [7.9, 10.3, 11.7], "spread": [2.3, 1.7, 1.4]}}}, "fastest_reaction_by_r²SCAN+rVV10_at_400_C": {"equation": "SiMe₃(NMe₂) → C₅H₁₄NSi* + H*, by C–H scission", "doubts": ["Some of these results are doubtful; see the notes after them."], "sort": "scission of one of its C–H bonds", "lengths_at_its_top_Å": {"C–H, parting": 1.43}, "bader_charge_of_the_gas's_atoms_at_its_end_e": -1.11, "reaction_energy_eV": {"r²SCAN+rVV10": -2.35, "rev-vdW-DF2": -2.03, "optB88-vdW": -1.97, "spread": "0.38 eV (16%)"}, "vibrations": "calculated", "log10_prefactor_per_second_at_400_C": 12.0, "notes_on_the_results": {"doubts": ["By r²SCAN+rVV10 at 400 °C its H could return within a second, so its rate holds only if that H is carried off.", "Its reaction energy is that of a lower form of the product, to which no way was calculated."]}}, "other_reactions": [{"equation": "SiMe₃(NMe₂) → SiC₄H₁₂N* + CH₃*", "doubts": ["Some of these results are doubtful; see the notes after them."], "r²SCAN+rVV10": {"reaction_energy_eV": -2.36}, "notes_on_the_results": {"doubts": ["At 400 °C its product mostly falls back.", "Its reaction energy is that of a lower form of the product, to which no way was calculated."]}}, {"equation": "SiMe₃(NMe₂) → SiMe₃* + NMe₂*", "doubts": ["Some of these results are doubtful; see the notes after them."], "r²SCAN+rVV10": {"reaction_energy_eV": -2.42}, "notes_on_the_results": {"doubts": ["No path was found.", "On its path the molecule comes near its periodic image, so the values include that contact."]}}]}, "hydroxylated cristobalite": {"cell": "1.63 nm², 112 atoms before the gas, 1×1 k-points and 540 eV", "whole_molecule": {"held_by": "1 hydrogen bond between its N and the face's H", "shortest_distances_Å": {"its N to the face's H": 1.57}, "bader_charge_of_the_bound_molecule_e": 0.11, "binding_energy_eV": {"r²SCAN+rVV10": -1.02, "rev-vdW-DF2": -0.97, "optB88-vdW": -1.18, "HSE06-D3(BJ)": -1.05, "ωB97M-V": -0.98, "spread": "0.21 eV (21%)"}, "vibrations": "calculated", "desorption": {"log10_prefactor_per_second_at_400_C": 17.8, "log10_rate_constant_per_second": {"r²SCAN+rVV10": [9.1, 11.1, 12.3], "rev-vdW-DF2": [9.6, 11.5, 12.6], "optB88-vdW": [7.5, 9.9, 11.3], "HSE06-D3(BJ)": [8.8, 10.8, 12.1], "ωB97M-V": [9.5, 11.4, 12.5], "spread": [2.1, 1.6, 1.3]}}}, "fastest_reaction_by_r²SCAN+rVV10_at_400_C": {"equation": "O–H* + SiMe₃(NMe₂) → O–SiMe₃* + HNMe₂", "sort": "exchange of its NMe₂ with the face's O–H", "lengths_at_its_top_Å": {"O–H, parting": 2.14, "H–N, forming": 1.02, "Si–O, forming": 2.27}, "reaction_energy_with_the_by_product_in_the_gas_eV": {"r²SCAN+rVV10": -0.92, "rev-vdW-DF2": -0.83, "optB88-vdW": -0.96, "HSE06-D3(BJ)": -1.0, "ωB97M-V": -0.92, "spread": "0.17 eV (18%)"}, "desorption_barrier_of_the_by_product_eV": {"r²SCAN+rVV10": 0.31, "rev-vdW-DF2": 0.23, "optB88-vdW": 0.36, "HSE06-D3(BJ)": 0.28, "ωB97M-V": 0.33, "spread": "0.13 eV (42%)"}, "vibrations": "calculated", "log10_prefactor_per_second_at_400_C": 11.4}}}, "inhibitor_layers": {"Mo(110)": {"form": "a layer of SiC₅H₁₄N from SiMe₃(NMe₂), held by C–Mo and N–Mo bonds (SiMe₃(NMe₂) → SiC₅H₁₄N* + ½ H₂)", "molecules_in_the_cell": 3, "molecules_per_nm2": 2.0, "height_Å": 5.5, "bonds_to_the_face": {"C–Mo": {"for_each_molecule": 2.3, "mean_Å": 2.36}, "N–Mo": {"for_each_molecule": 1.0, "mean_Å": 2.44}}, "share_of_the_face_hidden_from_above": 0.82, "widest_opening_from_above_Å": 1.9, "widest_opening_with_one_missing_Å": 7.2, "energy_of_adding_the_first_eV": {"r²SCAN+rVV10": -1.64, "rev-vdW-DF2": -1.46, "optB88-vdW": -1.42, "spread": "0.22 eV (13%)"}, "loss_by_heat": {"equation": "C₅H₁₄NSi* → CH₂* + C₄H₁₂NSi*", "doubts": ["Only the scission of one of each molecule's Si–C bonds was searched. Its other bonds may part far sooner.", "Some of these results are doubtful; see the notes after them."], "reaction_energy_eV": {"r²SCAN+rVV10": -0.34, "rev-vdW-DF2": -0.27, "optB88-vdW": -0.13, "spread": "0.21 eV (62%)"}, "vibrations": "calculated and estimated", "log10_rate_of_crossing_its_top_per_molecule_per_second": {"r²SCAN+rVV10": [10.1, 10.6, 11.0], "rev-vdW-DF2": [10.3, 10.8, 11.1], "optB88-vdW": [9.4, 10.1, 10.5], "spread": [0.9, 0.7, 0.6]}, "notes_on_the_results": {"doubts": ["By r²SCAN+rVV10 at 400 °C its product mostly falls back, so its rate of crossing is an upper limit on its decomposing by this path.", "In C₅H₁₄NSi* → CH₂* + C₄H₁₂NSi* nothing was followed to the gas. Its products lie where the path ended, which may be far above their lowest places. So the molecule may decompose nearly as fast as it crosses that top."]}}, "loss_by_H₂": {"equation": "C₅H₁₄NSi* + H₂ → SiMe₃(NMe₂) + H*", "doubts": ["Some of these results are doubtful; see the notes after them."], "reaction_energy_with_the_by_product_in_the_gas_eV": {"r²SCAN+rVV10": 0.46, "rev-vdW-DF2": 0.46, "optB88-vdW": 0.58, "spread": "0.12 eV (26%)"}, "vibrations": "calculated", "notes_on_the_results": {"doubts": ["Its path passes through a minimum at -1.47 eV in r²SCAN+rVV10, and its rate includes the wait there, with another state's vibrations standing in for that minimum's.", "This is of H₂'s binding. The bound molecule has a bond far longer than in the gas (H–H, by 25%), so it's only loosely called whole.", "The layer is crowded, in that its weakest molecule gains 0.4 eV less than a lone one in r²SCAN+rVV10. Any one molecule's loss can relieve that, so a fast loss may only thin the layer."]}}}, "hydroxylated cristobalite": {"form": "a layer of SiC₃H₉ from SiMe₃(NMe₂), held by Si–O bonds, in place of some of the face's H (SiMe₃(NMe₂) + H* → SiC₃H₉* + C₂H₇N)", "molecules_in_the_cell": 4, "molecules_per_nm2": 2.5, "height_Å": 3.4, "bonds_to_the_face": {"Si–O": {"for_each_molecule": 1.0, "mean_Å": 1.67}}, "share_of_the_face_hidden_from_above": 0.76, "widest_opening_from_above_Å": 2.5, "widest_opening_with_one_missing_Å": 5.7, "face's_protons_left_in_the_cell": {"O–H": 4}, "energy_of_adding_the_first_eV": {"r²SCAN+rVV10": -1.01, "rev-vdW-DF2": -0.94, "optB88-vdW": -1.08, "HSE06-D3(BJ)": -1.1, "ωB97M-V": -1.03, "spread": "0.16 eV (16%)"}, "loss_by_heat": {"equation": "C₃H₉OSi* + H* → C₃H₁₀OSi", "reaction_energy_with_the_by_product_in_the_gas_eV": {"r²SCAN+rVV10": 5.28, "rev-vdW-DF2": 4.84, "optB88-vdW": 5.2, "HSE06-D3(BJ)": 5.39, "ωB97M-V": 5.31, "spread": "0.55 eV (10%)"}, "vibrations": "calculated", "log10_rate_per_molecule_per_second": {"r²SCAN+rVV10": [-31.3, -20.2, -13.3], "rev-vdW-DF2": [-27.0, -16.9, -10.6], "optB88-vdW": [-30.5, -19.7, -12.8], "HSE06-D3(BJ)": [-32.3, -21.1, -13.9], "ωB97M-V": [-31.5, -20.4, -13.4], "spread": [5.3, 4.2, 3.3]}, "notes_on_the_results": {"doubts": ["Its energy rises all the way to its products, with no transition state."]}}}}, "precursor_on_a_full_layer": {"hydroxylated cristobalite": {"cell": "1.63 nm², with 160 atoms in the slab and its layer, 1×1 k-points and a cutoff of 540 eV", "whole_molecule": {"held_by": "no bond or hydrogen bond, going by distances", "shortest_distances_Å": {"its Cl to an inhibitor's H": 2.79}, "height_of_its_Mo_above_the_undisturbed_layer's_highest_heavy_atom_Å": 2.2, "bader_charge_of_the_bound_molecule_e": -0.02, "binding_energy_eV": {"r²SCAN+rVV10": -0.48, "rev-vdW-DF2": -0.42, "optB88-vdW": -0.63, "HSE06-D3(BJ)": -0.61, "spread": "0.21 eV (44%)"}, "vibrations": "estimated", "desorption": {"log10_rate_constant_per_second": {"r²SCAN+rVV10": ["at once", "at once", "at once"], "rev-vdW-DF2": ["at once", "at once", "at once"], "optB88-vdW": [11.9, 13.0, "at once"], "HSE06-D3(BJ)": [12.1, 13.1, "at once"]}}}, "fastest_reaction_by_r²SCAN+rVV10_at_400_C": {"equation": "O–H* + MoCl₅ → O–MoCl₄* + HCl", "sort": "exchange of its Cl with the face's O–H", "lengths_at_its_top_Å": {"O–H, parting": 1.42, "H–Cl, forming": 1.4, "Mo–O, forming": 2.03}, "reaction_energy_with_the_by_product_in_the_gas_eV": {"r²SCAN+rVV10": 0.43, "rev-vdW-DF2": 0.66, "optB88-vdW": 0.42, "HSE06-D3(BJ)": 0.31, "spread": "0.35 eV (81%)"}, "desorption_barrier_of_the_by_product_eV": "The products lie under 0.1 eV higher apart than where the path ended, which may be a strained state.", "vibrations": "from the clean face and estimated", "log10_prefactor_per_second_at_400_C": 10.7}, "other_reactions": [{"equation": "O–[C₃H₉Si]* + MoCl₅ → O–MoCl₄* + [C₃H₉Si]Cl, where the inhibitor's group is in square brackets", "doubts": ["Its way in between the inhibitors wasn't followed all the way from the gas, and may have a higher point."], "r²SCAN+rVV10": {"reaction_energy_with_the_by_product_in_the_gas_eV": -0.07}}]}}, "precursor_on_a_layer_with_one_molecule_missing": {"Mo(110)": {"note": "These take the layer as given, though r²SCAN+rVV10 doesn't show it to stay at 250 or 400 or 550 °C.", "cell": "1.54 nm², with 130 atoms in the slab and its layer, 2×2 k-points and a cutoff of 510 eV", "not_searched": ["No further reaction was searched, since in the learned potential the precursor reacts freely with the face itself."], "whole_molecule": {"held_by": "bonding of its Mo to the face's Mo and bonding of its Cl to the face's Mo", "shortest_distances_Å": {"its Cl to the face's Mo": 2.45, "its Mo to the face's Mo": 2.63}, "height_of_its_Mo_above_the_undisturbed_layer's_highest_heavy_atom_Å": -2.5, "bader_charge_of_the_bound_molecule_e": -1.97, "binding_energy_eV": {"r²SCAN+rVV10": -7.35, "rev-vdW-DF2": -6.75, "optB88-vdW": -6.74, "spread": "0.61 eV (8%)"}, "vibrations": "estimated", "desorption": {"log10_prefactor_per_second_at_400_C": 18.1, "log10_rate_constant_per_second": {"r²SCAN+rVV10": [-51.4, -35.9, -26.1], "rev-vdW-DF2": [-45.7, -31.4, -22.4], "optB88-vdW": [-45.6, -31.4, -22.4], "spread": [5.8, 4.5, 3.7]}}}, "fastest_reaction_by_r²SCAN+rVV10_at_400_C": {"equation": "MoCl₅ → MoCl₄* + Cl*", "doubts": ["Some of these results are doubtful; see the notes after them."], "sort": "scission of its Mo–Cl bond", "reaction_energy_eV": {"r²SCAN+rVV10": -7.4, "rev-vdW-DF2": -6.86, "optB88-vdW": -6.82, "spread": "0.58 eV (8%)"}, "vibrations": "from the clean face and estimated", "notes_on_the_results": {"doubts": ["No barrier was found on the path to its product, so its rate is an upper limit.", "That nothing hinders its way from the gas is the learned potential's finding alone."]}}, "other_reactions": [{"equation": "MoCl₅ → its products* (Mo–Cl parted)", "doubts": ["Some of these results are doubtful; see the notes after them."], "r²SCAN+rVV10": {"reaction_energy_eV": -7.59}, "notes_on_the_results": {"doubts": ["No barrier was found.", "That nothing hinders its way from the gas is the learned potential's finding alone."]}}]}, "hydroxylated cristobalite": {"cell": "1.63 nm², with 148 atoms in the slab and its layer, 1×1 k-points and a cutoff of 540 eV", "whole_molecule": {"held_by": "hydrogen bonding of its Cl to the face's H", "shortest_distances_Å": {"its Cl to the face's H": 2.26}, "height_of_its_Mo_above_the_undisturbed_layer's_highest_heavy_atom_Å": 0.3, "bader_charge_of_the_bound_molecule_e": 0.01, "binding_energy_eV": {"r²SCAN+rVV10": -0.77, "rev-vdW-DF2": -0.69, "optB88-vdW": -0.98, "HSE06-D3(BJ)": -0.92, "spread": "0.29 eV (38%)"}, "vibrations": "estimated", "desorption": {"log10_prefactor_per_second_at_400_C": 16.5, "log10_rate_constant_per_second": {"r²SCAN+rVV10": [10.5, 11.9, 12.7], "rev-vdW-DF2": [11.3, 12.5, 13.2], "optB88-vdW": [8.5, 10.3, 11.4], "HSE06-D3(BJ)": [9.1, 10.8, 11.8], "spread": [2.8, 2.2, 1.8]}}}, "fastest_reaction_by_r²SCAN+rVV10_at_400_C": {"equation": "O–H* + MoCl₅ → O–MoCl₄* + HCl", "doubts": ["Some of these results are doubtful; see the notes after them."], "sort": "exchange of its Cl with the face's O–H", "lengths_at_its_top_Å": {"O–H, parting": 1.04, "H–Cl, forming": 1.86, "Mo–O, forming": 1.98}, "reaction_energy_with_the_by_product_in_the_gas_eV": {"r²SCAN+rVV10": -0.47, "rev-vdW-DF2": -0.32, "optB88-vdW": -0.56, "HSE06-D3(BJ)": -0.66, "spread": "0.34 eV (72%)"}, "desorption_barrier_of_the_by_product_eV": "The products lie under 0.1 eV higher apart than where the path ended, which may be a strained state.", "vibrations": "from the clean face and estimated", "log10_prefactor_per_second_at_400_C": 10.7, "notes_on_the_results": {"doubts": ["Its saddle wasn't followed down to the reactants and the products.", "Its saddle is so flat that the precursor's and the reacting atoms' vibrations show no unstable mode, so it may be only a shoulder."]}}, "other_reactions": [{"equation": "O–[C₃H₉Si]* + MoCl₅ → O–MoCl₄* + [C₃H₉Si]Cl, where the inhibitor's group is in square brackets", "doubts": ["Some of these results are doubtful; see the notes after them."], "r²SCAN+rVV10": {"reaction_energy_with_the_by_product_in_the_gas_eV": -0.21}, "notes_on_the_results": {"doubts": ["Its saddle wasn't followed down to the reactants and the products."]}}]}}, "comparison": {"about": "These are calculated steps on ideal slabs, and no forecast of whether or where a film grows, even where the methods agree. A rule that we built on such steps called 22 of 50 published cases of selective deposition rightly (44%), where always saying “no selectivity” gets 25. What follows comes from the same states as the rates above. The precursor's uptake is how often an empty site gains it for at least a second. Where the bound molecule stays that long, every collision is assumed to count, less any that a calculated saddle before that state turns back. Otherwise it's the collisions times the chance of its likeliest reaction that leaves its central atom there. It has a range where a product can fall back or carry that atom off, or where the whole molecule, if it ignored its neighbours, would fill most sites but leaves within a second, as the further step that uses that state up takes a second or no time. Where r²SCAN+rVV10 has a by-product leave within that second, its calculated exit is the further step, and gives no range. By our own criterion the inhibitor stays where a lone molecule takes the layer's form within 100 s at 100 Pa, and then can't return to the gas within a second. A form that loses an H to a metal, or an acidic one to a bare metallic nitride's N or a metal's adsorbed O (whose hop to the metal is assumed), stays instead unless it's over 0.2 eV uphill in free energy, with that H adsorbed or gone as H₂ at 0.1 Pa, and always where we lack the H's energy. The layer is then taken to be complete, unless heat removes one of its molecules, or takes one over the top of a scission on a metal (other than a β hydrogen's), within a second, which may only thin it, and the precursor then has no rate. Nor has it where a form that wouldn't last crosses such a top, or loses one of two fragments other than H, sooner than it returns to the gas. Otherwise, where no form stays the surface is taken to be clean, though a few molecules may still break there, and where only another form does, whose layer wasn't calculated, the precursor has no rate. A layer is full by our own cut-off on what a further molecule gains, and a missing molecule's site is as it was before the inhibitor came. Further bonds, cross-links and reactions of a molecule's leftover ligands are left out, and only a few sorts of loss were searched. A form that has given off a by-product is assumed not to return, though on a hydroxylated oxide it might, by taking a neighbouring OH's proton.", "the_inhibitor's_fate": {"Mo(110)": {"note": "These leave out a possible way of decomposing, which wasn't searched.", "r²SCAN+rVV10": ["thins or decomposes", "thins or decomposes", "thins or decomposes"], "rev-vdW-DF2": ["thins or decomposes", "thins or decomposes", "thins or decomposes"], "optB88-vdW": ["thins or decomposes", "thins or decomposes", "thins or decomposes"]}, "hydroxylated cristobalite": {"r²SCAN+rVV10": ["stays", "stays", "stays"], "rev-vdW-DF2": ["stays", "stays", "stays"], "optB88-vdW": ["stays", "stays", "stays"], "HSE06-D3(BJ)": ["stays", "stays", "stays"], "ωB97M-V": ["stays", "stays", "stays"]}}, "log10_of_the_precursor's_uptake_on_Mo(110)_over_that_on_hydroxylated cristobalite": {"without the inhibitor": {"r²SCAN+rVV10": [1.9, 2.8, 3.3], "rev-vdW-DF2": [3.7, 4.2, 4.5], "optB88-vdW": [1.6, 2.6, 3.1], "spread": [2.1, 1.6, 1.4]}}, "at_400_C": {"without the inhibitor": "By r²SCAN+rVV10, on Mo(110) the precursor binds by 6.8 eV and stays, and is assumed to be taken up at every collision, which is an upper limit, as any barrier on its way in is left out. On hydroxylated cristobalite the precursor is taken up by reacting (O–H* + MoCl₅ → O–MoCl₄* + HCl), at about 10^1 s⁻¹. On hydroxylated cristobalite that reaction may have an easier way than the one that is given, so the rate may be too low. Its calculated uptake is at least tenfold faster on Mo(110) by all 3 methods. It's over 1 s⁻¹ on both by r²SCAN+rVV10 and optB88-vdW."}}, "run_times": {"about": "Measured hours of all the calculations that this pair draws on, most of which other records share. A card is a GPU.", "programs": ["dft", "dft", "PET-MAD-S 1.6.0", "simple-dftd3 1.7"], "r²SCAN+rVV10": {"core_hours": 1686.9}, "rev-vdW-DF2": {"core_hours": 134.04}, "optB88-vdW": {"core_hours": 120.53}, "HSE06-D3(BJ)": {"core_hours": 76.29, "card_hours": 0.01}, "ωB97M-V": {"core_hours": 61.92, "card_hours": 0.02}, "searches, and other runs": {"core_hours": 472.22, "card_hours": 0.19}}}